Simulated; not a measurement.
{"material": "amorphous Al₂O₃ on monolayer MoS₂", "family": "amorphous insulators on monolayer channels", "design": {"channel": "MoS2", "host": "Al", "guest": "Al", "share": 0.4, "nitrogen": 0}, "what": "one periodic stack of amorphous Al₂O₃ and monolayer MoS₂, with two interfaces", "formula": "Al54Mo12H8O85S24", "method": "A stack is periodic, with one perfect trigonal prismatic sheet of 12 formula units between the two faces of a film of the insulator. The film was melted and quenched alone by the learned potential PET-MAD, with every mass set to 25 u, and four hydrogens on each face, which extra anions balance (two H₂O in an oxide). Restraints kept it within 21 Å, the anions apart, and each hydrogen on an anion near its face. That potential, with D3's dispersion, laid the sheet on the film and set the stack's height. Then r²SCAN+rVV10 relaxed its atoms for up to about eight steps at Γ, and r²SCAN at one other k-point lined up the sheet and the film's middle by the potentials at their atoms. The insulator's edges are medians over 6 cells of the glass alone, which PET-MAD quenched and r²SCAN relaxed. They are from PBE0 with 1/ε∞ of exact exchange, in one snapshot of PET-MAD's zero-point and 300 K vibrations. The sheet is cut from the 2H crystal, as r²SCAN+rVV10 relaxes that. Its edges are the free sheet's in HSE06, each moved as spin–orbit coupling moves r²SCAN's. The code is our DFT code, but for the crystal, the spin–orbit shifts and the glass's ε∞, which are VASP's.", "check_against_measurements": {"summary": "This method failed its check, against 20 barriers for holes by photoemission on MoS₂ and WS₂ of one or more layers. A change of insulator was 1.31 eV off (root mean square), where 0.5 was allowed and predicting no change gives 1.28. The values were 1.0 eV off, and the worst, one each of TiO₂ and ZnO, 2.5 eV. Three changes of channel on silica were 0.95 eV off, against 0.57. Six conduction edges by internal photoemission were from 0.4 eV too low to 1.4 eV too high. These figures are from before hydrogen was tethered to the anions in the melt. The channel's gap, which the barrier for electrons subtracts, is unchecked, as are the density, the permittivity and the bonds.", "properties": {}}, "caveats": ["The barriers rest on the dipoles of the film's faces, which the potential and the assumed amount of hydrogen set, and the standard errors leave that out. The potential feels no long-range field, and nothing keeps a film unpolarised. So a stack's barriers are for the film's middle, between faces whose own can differ by 2 eV. An insulator that is grown on a sheet may meet it quite differently, and its screening of the sheet's gap isn't included.", "A stack has a gap if r²SCAN gives it over 0.3 eV at its one k-point. The others are averaged in, and the mean is unsound if they are the majority.", "By our own rule, a cell is partly crystallised if its cations' strongest Bragg peak is over half a perfect crystal's. Glassy ones have 0.15 to 0.4 of it, and some lie between.", "The hybrid's gaps of these glasses can miss those of real films by about 2 eV either way. Silica's is 9.9 eV against a measured 8.9 (Afanas'ev and Stesmans, 2000).", "The quick quench leaves defects in some films, such as molecules of water, or silicon with under four anions."], "against_photoemission": "In this design's mean, the insulator's conduction edge over the channel's valence edge is 0.23 eV above one group's measured value, and the barrier for holes is 0.39 eV below one group's measured value. In this design's estimate for four sheets, against channels of more than one layer, the barrier for holes is 0.30 eV above the median of 2 series of measurements (whose values span 0.0 eV).", "this_stack": {"electron_barrier_ev": 1.732, "hole_barrier_ev": 3.429, "r2scan_gap_at_one_k_point_ev": 2.116}, "mean_of_all_stacks": {"electron_barrier_ev": 2.238, "hole_barrier_ev": 2.924, "percent_with_a_gap": 100.0}, "partly_crystallised": false, "strongest_bragg_peak_of_the_cations": 0.187, "closest_pair_across_without_hydrogen": {"atoms": "S–O", "angstrom": 2.86}, "hydrogens_on_no_anion": 0, "quench_ps": 13.8, "structure_from_learned_potential": {"lattice_angstrom": [[11.0, 0.0, 0.0], [-5.5, 9.526, 0.0], [0.0, 0.0, 25.639]], "sites_fractional": [["Mo", 0.1679, 0.6714, 0.0634], ["S", 0.835, 0.3361, 0.0018], ["S", 0.8336, 0.3372, 0.1231], ["Mo", 0.3348, 0.0041, 0.062], ["S", 0.0016, 0.6696, 0.0018], ["S", 0.9978, 0.6692, 0.1226], ["Mo", 0.1674, 0.1704, 0.0621], ["S", 0.8338, 0.8371, 0.0014], ["S", 0.8333, 0.8357, 0.1223], ["Mo", 0.336, 0.5048, 0.0633], ["S", 0.0004, 0.1708, 0.002], ["S", 0.001, 0.1697, 0.1232], ["Mo", 0.5019, 0.8374, 0.0623], ["S", 0.1698, 0.5063, 0.0041], ["S", 0.1682, 0.5043, 0.1241], ["Mo", 0.5018, 0.3369, 0.062], ["S", 0.1676, 0.0039, 0.0013], ["S", 0.1671, 0.0041, 0.1222], ["Mo", 0.6669, 0.6691, 0.0619], ["S", 0.3347, 0.3383, 0.0019], ["S", 0.335, 0.3364, 0.1229], ["Mo", 0.8337, 0.0033, 0.0624], ["S", 0.5001, 0.6704, 0.0017], ["S", 0.5031, 0.6719, 0.1234], ["Mo", 0.6677, 0.17, 0.0623], ["S", 0.3344, 0.8365, 0.0019], ["S", 0.3368, 0.839, 0.1228], ["Mo", 0.8332, 0.5023, 0.0619], ["S", 0.5019, 0.1704, 0.0015], ["S", 0.5011, 0.1708, 0.1227], ["Mo", 0.0003, 0.8364, 0.062], ["S", 0.6675, 0.5025, 0.0011], ["S", 0.6676, 0.5033, 0.1226], ["Mo", 0.0009, 0.337, 0.063], ["S", 0.6674, 0.0036, 0.0015], ["S", 0.6679, 0.004, 0.123], ["O", 0.7346, 0.8273, 0.3128], ["O", 0.4205, 0.6811, 0.2678], ["O", 0.9957, 0.2854, 0.3721], ["O", 0.1132, 0.1642, 0.8736], ["O", 0.6899, 0.6718, 0.2341], ["O", 0.2957, 0.3326, 0.6307], ["O", 0.9525, 0.9646, 0.2286], ["O", 0.8797, 0.233, 0.7342], ["Al", 0.0698, 0.2885, 0.722], ["O", 0.3173, 0.3075, 0.3755], ["O", 0.2054, 0.4988, 0.3423], ["Al", 0.5273, 0.9005, 0.7001], ["O", 0.152, 0.8338, 0.2205], ["O", 0.4707, 0.7122, 0.672], ["Al", 0.8893, 0.6065, 0.7358], ["O", 0.8593, 0.1308, 0.8507], ["Al", 0.4759, 0.1281, 0.5239], ["O", 0.909, 0.2602, 0.4757], ["Al", 0.574, 0.6812, 0.2774], ["Al", 0.0773, 0.5731, 0.6787], ["O", 0.8936, 0.4417, 0.5609], ["Al", 0.8085, 0.9005, 0.6525], ["Al", 0.8004, 0.3155, 0.7733], ["Al", 0.4445, 0.3301, 0.5997], ["O", 0.2319, 0.0788, 0.4625], ["O", 0.1479, 0.7852, 0.4288], ["Al", 0.8025, 0.4547, 0.6156], ["O", 0.5277, 0.3212, 0.2985], ["O", 0.6005, 0.1455, 0.3538], ["O", 0.4597, 0.2407, 0.7512], ["O", 0.831, 0.3638, 0.3002], ["O", 0.2479, 0.787, 0.3204], ["Al", 0.6824, 0.0035, 0.821], ["Al", 0.9803, 0.963, 0.536], ["Al", 0.1975, 0.2299, 0.8044], ["Al", 0.7009, 0.8495, 0.4784], ["Al", 0.0707, 0.5976, 0.4422], ["O", 0.8803, 0.9766, 0.4849], ["Al", 0.9365, 0.1444, 0.4221], ["O", 0.7647, 0.2817, 0.6472], ["O", 0.909, 0.5536, 0.6714], ["Al", 0.9586, 0.622, 0.532], ["O", 0.5597, 0.8925, 0.7651], ["Al", 0.7713, 0.7446, 0.8133], ["Al", 0.4188, 0.8348, 0.5251], ["O", 0.6339, 0.5788, 0.8103], ["O", 0.3519, 0.9432, 0.7852], ["O", 0.552, 0.0799, 0.6978], ["O", 0.8959, 0.8365, 0.8698], ["Al", 0.9898, 0.3071, 0.849], ["O", 0.9703, 0.5359, 0.3804], ["O", 0.5544, 0.1153, 0.5822], ["O", 0.3798, 0.6617, 0.5217], ["O", 0.6202, 0.3773, 0.6166], ["O", 0.538, 0.9137, 0.8623], ["Al", 0.2093, 0.5158, 0.5098], ["O", 0.7107, 0.7154, 0.6542], ["O", 0.1716, 0.5049, 0.442], ["Al", 0.5529, 0.4263, 0.7727], ["Al", 0.8416, 0.8113, 0.2606], ["O", 0.3451, 0.9432, 0.5152], ["Al", 0.2684, 0.6396, 0.299], ["Al", 0.1297, 0.5286, 0.7824], ["Al", 0.6859, 0.7313, 0.3715], ["O", 0.1165, 0.3396, 0.798], ["O", 0.4919, 0.4599, 0.7092], ["Al", 0.1858, 0.127, 0.3999], ["Al", 0.1789, 0.3837, 0.3959], ["Al", 0.0106, 0.437, 0.3344], ["Al", 0.0989, 0.7393, 0.2773], ["O", 0.656, 0.1627, 0.7982], ["O", 0.7752, 0.9047, 0.8113], ["O", 0.6004, 0.1524, 0.4741], ["O", 0.1235, 0.629, 0.512], ["O", 0.1437, 0.9298, 0.711], ["Al", 0.5844, 0.0587, 0.4097], ["O", 0.7376, 0.046, 0.4258], ["Al", 0.2736, 0.8803, 0.3781], ["O", 0.3363, 0.8272, 0.6916], ["O", 0.4026, 0.1892, 0.6487], ["Al", 0.9398, 0.0171, 0.8465], ["O", 0.127, 0.4712, 0.7159], ["Al", 0.831, 0.5626, 0.4044], ["O", 0.0626, 0.0459, 0.7954], ["O", 0.0092, 0.2368, 0.6512], ["Al", 0.1873, 0.903, 0.4825], ["Al", 0.4922, 0.4069, 0.3528], ["Al", 0.6678, 0.3077, 0.3319], ["O", 0.6575, 0.7045, 0.5233], ["O", 0.2764, 0.6608, 0.8108], ["O", 0.7015, 0.9894, 0.6503], ["O", 0.4204, 0.9155, 0.4126], ["O", 0.9704, 0.7832, 0.2993], ["O", 0.6648, 0.4309, 0.3783], ["Al", 0.995, 0.8798, 0.3593], ["O", 0.039, 0.8383, 0.5228], ["O", 0.1089, 0.3806, 0.557], ["O", 0.4072, 0.2415, 0.5367], ["O", 0.6119, 0.751, 0.426], ["O", 0.204, 0.2424, 0.7309], ["O", 0.081, 0.5664, 0.2771], ["Al", 0.8307, 0.1779, 0.6692], ["Al", 0.133, 0.2685, 0.6012], ["O", 0.3338, 0.4217, 0.5063], ["O", 0.4584, 0.8536, 0.5932], ["O", 0.7465, 0.4416, 0.7574], ["O", 0.9968, 0.0319, 0.3837], ["Al", 0.7357, 0.6953, 0.5842], ["Al", 0.4166, 0.8295, 0.814], ["Al", 0.3553, 0.2718, 0.6972], ["O", 0.5487, 0.5795, 0.3378], ["O", 0.9164, 0.9916, 0.7012], ["Al", 0.5304, 0.5937, 0.6639], ["O", 0.8005, 0.1426, 0.5601], ["O", 0.3828, 0.3519, 0.8175], ["Al", 0.7401, 0.1166, 0.4905], ["O", 0.8383, 0.6195, 0.5793], ["O", 0.8445, 0.7274, 0.3895], ["O", 0.6102, 0.9313, 0.5152], ["O", 0.0811, 0.6612, 0.7438], ["Al", 0.9317, 0.3153, 0.5414], ["O", 0.8593, 0.8899, 0.5881], ["O", 0.1163, 0.1393, 0.5524], ["O", 0.1354, 0.237, 0.4434], ["O", 0.9515, 0.4254, 0.8124], ["O", 0.1899, 0.9832, 0.3639], ["Al", 0.5712, 0.2013, 0.6445], ["O", 0.0741, 0.3821, 0.906], ["O", 0.5197, 0.5377, 0.5944], ["Al", 0.6337, 0.0077, 0.5851], ["O", 0.887, 0.7544, 0.7607], ["O", 0.8948, 0.5707, 0.4672], ["Al", 0.3412, 0.7319, 0.6376], ["Al", 0.4779, 0.5751, 0.5306], ["Al", 0.2494, 0.2315, 0.501], ["O", 0.1716, 0.6207, 0.6224], ["Al", 0.4979, 0.1056, 0.7618], ["Al", 0.009, 0.9385, 0.7397], ["Al", 0.2259, 0.8481, 0.7356], ["H", 0.0402, 0.9713, 0.2187], ["H", 0.4564, 0.2428, 0.2793], ["H", 0.8532, 0.4124, 0.2672], ["H", 0.224, 0.8332, 0.1994], ["H", 0.9524, 0.8109, 0.8905], ["H", 0.128, 0.2245, 0.9032], ["H", 0.3992, 0.4256, 0.8417], ["H", 0.1303, 0.4823, 0.9084]]}, "structure_after_r2scan": {"lattice_angstrom": [[11.0, 0.0, 0.0], [-5.5, 9.526, 0.0], [0.0, 0.0, 25.639]], "sites_fractional": [["Mo", 0.1572, 0.6909, 0.0626], ["S", 0.825, 0.3557, 0.0006], ["S", 0.8234, 0.3564, 0.1226], ["Mo", 0.3243, 0.0235, 0.0614], ["S", 0.9912, 0.6902, 0.0007], ["S", 0.9874, 0.6883, 0.1225], ["Mo", 0.1569, 0.1897, 0.0618], ["S", 0.8239, 0.857, 0.0006], ["S", 0.8223, 0.8546, 0.1223], ["Mo", 0.3248, 0.524, 0.0623], ["S", 0.9897, 0.1891, 0.0014], ["S", 0.9907, 0.1894, 0.1231], ["Mo", 0.4918, 0.8563, 0.0614], ["S", 0.1585, 0.5262, 0.0029], ["S", 0.1578, 0.5238, 0.1235], ["Mo", 0.4906, 0.3561, 0.0611], ["S", 0.1568, 0.023, 0.0008], ["S", 0.1572, 0.0232, 0.1224], ["Mo", 0.657, 0.689, 0.0611], ["S", 0.3231, 0.357, 0.0008], ["S", 0.3247, 0.3563, 0.1226], ["Mo", 0.8239, 0.0227, 0.0621], ["S", 0.4902, 0.6892, 0.0005], ["S", 0.4926, 0.6903, 0.1227], ["Mo", 0.6575, 0.1893, 0.0615], ["S", 0.3239, 0.856, 0.0009], ["S", 0.3267, 0.8579, 0.122], ["Mo", 0.8233, 0.5223, 0.061], ["S", 0.4909, 0.1893, 0.0003], ["S", 0.491, 0.1902, 0.1223], ["Mo", 0.9899, 0.8563, 0.0618], ["S", 0.657, 0.5225, 1.0], ["S", 0.6568, 0.5222, 0.122], ["Mo", 0.9911, 0.3565, 0.0622], ["S", 0.658, 0.0228, 0.0005], ["S", 0.6574, 0.023, 0.1227], ["O", 0.7377, 0.826, 0.3132], ["O", 0.4236, 0.6817, 0.2676], ["O", 0.9985, 0.2832, 0.3717], ["O", 0.1167, 0.1578, 0.8743], ["O", 0.6946, 0.6774, 0.2327], ["O", 0.2977, 0.3266, 0.6306], ["O", 0.9583, 0.9701, 0.231], ["O", 0.8822, 0.2268, 0.7346], ["Al", 0.0723, 0.2821, 0.7228], ["O", 0.3201, 0.3047, 0.3749], ["O", 0.2075, 0.4957, 0.3414], ["Al", 0.5295, 0.8951, 0.7007], ["O", 0.156, 0.8387, 0.2216], ["O", 0.4747, 0.7078, 0.6727], ["Al", 0.8915, 0.6004, 0.736], ["O", 0.8629, 0.1246, 0.8518], ["Al", 0.4782, 0.1224, 0.5242], ["O", 0.9111, 0.2538, 0.4756], ["Al", 0.5777, 0.6825, 0.2766], ["Al", 0.08, 0.5667, 0.6792], ["O", 0.895, 0.4351, 0.5609], ["Al", 0.8107, 0.8943, 0.6528], ["Al", 0.8039, 0.3092, 0.7743], ["Al", 0.4464, 0.3236, 0.6003], ["O", 0.2343, 0.0749, 0.4622], ["O", 0.1512, 0.7811, 0.4289], ["Al", 0.8047, 0.4488, 0.6158], ["O", 0.5299, 0.3188, 0.2975], ["O", 0.6024, 0.1452, 0.3543], ["O", 0.4624, 0.2347, 0.7523], ["O", 0.8339, 0.3604, 0.2995], ["O", 0.2494, 0.7839, 0.3202], ["Al", 0.6863, 0.9976, 0.8218], ["Al", 0.9808, 0.9575, 0.5362], ["Al", 0.1997, 0.2231, 0.805], ["Al", 0.7016, 0.8405, 0.4789], ["Al", 0.0729, 0.5933, 0.4421], ["O", 0.8793, 0.9699, 0.4854], ["Al", 0.9383, 0.1421, 0.4209], ["O", 0.767, 0.2763, 0.6474], ["O", 0.9123, 0.5492, 0.6713], ["Al", 0.959, 0.6147, 0.5319], ["O", 0.5634, 0.8867, 0.7655], ["Al", 0.7751, 0.7383, 0.8143], ["Al", 0.4201, 0.8285, 0.5254], ["O", 0.6385, 0.5718, 0.811], ["O", 0.3557, 0.9368, 0.7857], ["O", 0.5543, 0.0741, 0.6983], ["O", 0.8996, 0.8298, 0.8704], ["Al", 0.9945, 0.3009, 0.8502], ["O", 0.9732, 0.5325, 0.3801], ["O", 0.5558, 0.1087, 0.5827], ["O", 0.3808, 0.6551, 0.5222], ["O", 0.6224, 0.3717, 0.6165], ["O", 0.5415, 0.908, 0.8628], ["Al", 0.2107, 0.5098, 0.5096], ["O", 0.7129, 0.7089, 0.6546], ["O", 0.1744, 0.5013, 0.4418], ["Al", 0.5541, 0.4199, 0.7736], ["Al", 0.8458, 0.8132, 0.2605], ["O", 0.347, 0.9374, 0.5152], ["Al", 0.2701, 0.637, 0.2984], ["Al", 0.1323, 0.522, 0.7831], ["Al", 0.6879, 0.7272, 0.3712], ["O", 0.118, 0.3314, 0.7982], ["O", 0.4942, 0.4535, 0.7098], ["Al", 0.1875, 0.124, 0.3997], ["Al", 0.1815, 0.3811, 0.3953], ["Al", 0.0132, 0.434, 0.3335], ["Al", 0.1013, 0.7382, 0.2768], ["O", 0.6594, 0.1561, 0.7989], ["O", 0.7782, 0.8981, 0.8121], ["O", 0.6024, 0.1456, 0.4744], ["O", 0.1243, 0.6229, 0.512], ["O", 0.1485, 0.9255, 0.7123], ["Al", 0.5869, 0.0555, 0.4093], ["O", 0.7403, 0.043, 0.4246], ["Al", 0.2756, 0.877, 0.3778], ["O", 0.3384, 0.8213, 0.6918], ["O", 0.4057, 0.184, 0.6495], ["Al", 0.943, 0.0105, 0.8477], ["O", 0.1288, 0.4646, 0.7167], ["Al", 0.8338, 0.5593, 0.4039], ["O", 0.0642, 0.04, 0.7959], ["O", 0.0119, 0.2318, 0.6515], ["Al", 0.1892, 0.8988, 0.4826], ["Al", 0.4943, 0.4045, 0.3516], ["Al", 0.6701, 0.3055, 0.3306], ["O", 0.658, 0.6961, 0.5236], ["O", 0.2793, 0.655, 0.811], ["O", 0.7049, 0.9848, 0.6504], ["O", 0.4232, 0.9119, 0.4116], ["O", 0.9718, 0.7807, 0.2991], ["O", 0.6668, 0.4287, 0.3773], ["Al", 0.9967, 0.877, 0.359], ["O", 0.0405, 0.8344, 0.5225], ["O", 0.1102, 0.3739, 0.5566], ["O", 0.4093, 0.2356, 0.537], ["O", 0.6132, 0.744, 0.426], ["O", 0.2065, 0.2359, 0.7314], ["O", 0.0836, 0.5651, 0.2763], ["Al", 0.8334, 0.1732, 0.6695], ["Al", 0.1351, 0.263, 0.6013], ["O", 0.3354, 0.4156, 0.5061], ["O", 0.4611, 0.8475, 0.5933], ["O", 0.7508, 0.435, 0.7576], ["O", 0.9982, 0.0288, 0.3834], ["Al", 0.7362, 0.6881, 0.5847], ["Al", 0.4204, 0.8231, 0.8147], ["Al", 0.3578, 0.2648, 0.6982], ["O", 0.5518, 0.5773, 0.3362], ["O", 0.9197, 0.9851, 0.7013], ["Al", 0.5326, 0.5877, 0.6648], ["O", 0.8014, 0.1358, 0.5598], ["O", 0.3845, 0.3467, 0.8181], ["Al", 0.7425, 0.1087, 0.4901], ["O", 0.8399, 0.6135, 0.5793], ["O", 0.8469, 0.7242, 0.3893], ["O", 0.6115, 0.9239, 0.5147], ["O", 0.0829, 0.655, 0.7442], ["Al", 0.9327, 0.3084, 0.5413], ["O", 0.8586, 0.883, 0.5881], ["O", 0.1172, 0.1337, 0.5524], ["O", 0.1374, 0.2331, 0.4428], ["O", 0.9549, 0.4185, 0.8136], ["O", 0.1909, 0.9792, 0.3641], ["Al", 0.5737, 0.1955, 0.6448], ["O", 0.0846, 0.3768, 0.9061], ["O", 0.5217, 0.5323, 0.5951], ["Al", 0.6358, 0.0018, 0.5853], ["O", 0.8902, 0.7489, 0.7611], ["O", 0.8961, 0.5657, 0.4668], ["Al", 0.344, 0.7256, 0.638], ["Al", 0.4784, 0.5682, 0.5312], ["Al", 0.2508, 0.2259, 0.501], ["O", 0.1752, 0.611, 0.6231], ["Al", 0.5014, 0.0998, 0.7626], ["Al", 0.0123, 0.933, 0.7402], ["Al", 0.2288, 0.8415, 0.7364], ["H", 0.0465, 0.9796, 0.2202], ["H", 0.4606, 0.2462, 0.2756], ["H", 0.8553, 0.4025, 0.2652], ["H", 0.2317, 0.8457, 0.2006], ["H", 0.9528, 0.803, 0.8925], ["H", 0.1348, 0.218, 0.9042], ["H", 0.4013, 0.4182, 0.8435], ["H", 0.1373, 0.4767, 0.9104]]}, "definitions": "The barrier for holes is the channel's valence edge less the insulator's, and that for electrons is the insulator's conduction edge less the channel's. By our own rule, the glass's valence edge passes over one filled level for every 20 anions, which in oxides usually puts it 0.2 to 0.7 eV under the highest, and with nitrogen can put it further. Its conduction edge passes over up to as many empty levels that are spread over fewer than ten atoms.", "run_times": ["r²SCAN and HSE06 on the channel in our DFT code, 2 runs (3 to 12 atoms): 8 to 30 s each on 16 vCPUs (AMD EPYC, Intel Xeon).", "melt, quench and vibrations of the glass with PET-MAD, 6 runs (125 atoms): 1,840 to 2,189 s each on 4 vCPUs (Intel Xeon).", "r²SCAN relaxation of the glass in our DFT code, 6 runs (125 atoms): 111 to 282 s each on 16 vCPUs (AMD EPYC, Intel Xeon).", "levels of the glass in our DFT code, once with HSE06 and twice with dielectric-dependent PBE0, 6 runs (125 atoms): 141 to 354 s each on 16 vCPUs (AMD EPYC, Intel Xeon).", "melt and quench of the film with PET-MAD, 16 runs (147 atoms): 1,291 to 2,036 s each on 4 vCPUs (AMD EPYC, Intel Xeon).", "relaxation of the sheet on the film with PET-MAD and D3, 16 runs (183 atoms): 588 to 956 s each on 4 vCPUs (AMD EPYC).", "r²SCAN+rVV10 relaxation of the stack in our DFT code, 16 runs (183 atoms): 47 to 216 s each on 16 vCPUs (AMD EPYC, Intel Xeon)."]}